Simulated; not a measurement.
{"formula": "GaAl4Sb5", "space_group": "Imm2", "property": "point defect", "of": {"defect": "C on Sb's site", "site": ["Sb", "4d", 0, 0.2999, 0.7506]}, "method": {"name": "HSE06 supercell at one k-point, with the atoms held where r²SCAN+rVV10 left them after a search in PBEsol, and corrected for its size", "program": "VASP 6.6.1, with our DFT code for the band gap and the permittivities, and pydefect 0.10.1 for the correction", "known_error": "Only two deep acceptors' levels were checked, which were 0.06 and 0.13 eV deeper than measured."}, "notes": ["Only the nearest neighbours are listed, so longer bonds may be left out.", "A shallow level's depth isn't the hybrid's own, since the model takes its mass and permittivity from the study in r²SCAN.", "The remaining notes are on the crystal's structure and ground state.", "The gap in r²SCAN+rVV10 is typically 20 to 30% too narrow, by our tests.", "With spin–orbit coupling a gap in r²SCAN+rVV10 is usually too narrow, so it needn't be nearer the real one than the gap without."], "caution": "Some of these results are doubtful; see the notes after them.", "values": {"host_band_gap_eV": 1.6, "stable_charges": [0, -1], "transition_levels": [{"charges": "0/-1", "above_valence_band_eV": 0.03, "below_conduction_band_eV": 1.57, "kind": "shallow acceptor"}]}, "structure": {"cell": {"a": 4.35, "b": 21.729, "c": 6.142}, "sites": [["Ga", "2a", 0, 0, 0], ["Al", "4d", 0, 0.1996, 0.0005], ["Al", "4d", 0, 0.4004, 0.0001], ["Sb", "2b", 0, 0.5, 0.7476], ["Sb", "4d", 0, 0.0994, 0.7503], ["Sb", "4d", 0, 0.2999, 0.7506]], "relaxed_in": "r²SCAN+rVV10", "starting_structure": "a calculated one from the Materials Project"}, "ground_state": {"method": "r²SCAN+rVV10", "program": "our DFT code", "energy_above_hull_meV_per_atom": 1, "magnetic_order": "none"}, "notes_on_the_results": {"notes": ["Charges from +1 to −1 were calculated, in a supercell of 50 atoms whose images lie 10.7 Å apart. There, at one mean-value k-point, away from Γ, VASP relaxed ten defect structures with PBEsol, and then, with r²SCAN+rVV10, the best at each charge that the defect held. A relaxation stops, often at its first step in the second functional, once it is predicted to gain under 4 meV more in the first or 8 meV in the second, and that gain is counted. One that runs out of steps may have up to 50 meV left. The size correction (after Kumagai and Oba) uses a static permittivity of 12.2 to 12.3 by axis. Of three sites it is on the one that is lowest at a charge of −1, by 0.27 and 0.59 eV in PBEsol. Its other charges were started only there, and on another site its levels may differ.", "VASP then ran HSE06 on two of the defect's structures and on the perfect cell, with the atoms held. Those are the states that were stable in r²SCAN or might become so, and the hybrid hasn't tested any other charge. The valence-band top is the perfect cell's highest level, moved by r²SCAN's step from its k-point to the true top, and the gap of 1.6 eV is HSE06's by our DFT code. These values leave out spin–orbit coupling, which narrows the ground state's gap by 0.22 eV.", "As the Fermi level rises through the gap, the defect's charge goes from 0 to −1. (0/−1) is shallow: no deeper state of its hole was found, and a hydrogen-like model with a calculated band mass of 0.33 free-electron masses binds it by roughly 0.031 eV. No positive state was found to be stable in the gap.", "Counting from the valence-band top, the study from r²SCAN+rVV10's energies, in the same gap, has (0/−1) shallow, about 0.031 eV from the valence-band top by a hydrogen-like model.", "At a charge of −1, it has 4 Al at 2.03 Å, where Sb had 4 Al at 2.66 Å.", "In HSE06 some of the charge is in a band at a charge of 0, so that state is left out.", "These further numbers aren't settled. A state at a charge of 0 isn't counted, since some of the charge is in a band. If it is counted, then by HSE06's own states, at 0 and −1, (0/−1) lies 0.15 eV above the valence-band top. The energy of so spread a hole depends on the cell. At its one k-point, the perfect crystal's highest filled level lies 0.14 eV below the valence-band top, and the hole gains up to 0.09 eV by exchange with itself."]}, "run_times": {"this_property": ["Our DFT code, r²SCAN single point, 2 runs (10 atoms): 7 s (36 k-points) and 18 s (200 k-points) on 4 vCPUs (Intel Xeon).", "Our DFT code, r²SCAN single point with band energies, 4 runs (10 atoms): from 9 s (36 k-points, bands at 10 k-points) to 20 s (36 k-points, bands at 62 k-points) on 4 vCPUs, summing to 60 s.", "Our DFT code, HSE06 single point with band energies (10 atoms, 64 k-points, bands at 3 k-points): 2.0 min on 16 vCPUs (AMD EPYC).", "Our DFT code, r²SCAN DFPT Γ-point phonons, permittivity and Born charges with their ground state (10 atoms, 64 k-points, 432-point k-mesh for the density and further k-points of its own for the field's response): 2.0 min on 16 vCPUs (AMD EPYC).", "pydefect, finite-size charge corrections, 10 runs: 2 to 3 s each on 4 vCPUs, summing to 21 s.", "Its runs, timed or not, include those on the perfect crystal, and the semilocal search for the defect's structures."]}}